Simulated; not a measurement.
{"subject": "Diffusion of one W adatom on Si(111), with one H on each top Si atom", "series": ["Adatoms on Si(111), with one H on each top Si atom, in which the adatom changes"], "substrate": "The cell has H₁₈Si₅₄ and one adatom, in 11.53 × 11.53 Å at 120°, and is 25.5 Å high. The slab was cut from the bulk crystal, with 3 bilayers and an H-capped back. The lowest bilayer and its H are held. Its lattice constants are r²SCAN+rVV10's. The clean slab was relaxed in each semilocal method, also from one random shake, which found nothing lower by over 0.02 eV.", "method": {"r²SCAN+rVV10": "Plane-wave PAW in the DFT code, with a cutoff of 510 eV (the middle of a smooth one), 2 × 2 k-points centred on Γ, Gaussian smearing of 0.01 eV extrapolated to zero, and a dipole correction. Spin is collinear, with a free moment. Each site and saddle is converged to 0.03 eV/Å on DFT's own forces, and each saddle's DFT curvature along its path is negative or nearly zero, unless a doubt says otherwise. Forces had an SCF tolerance of 1e-6 eV an atom, which is looser than the default. Each energy had the default, and the program's search for lower electronic states.", "rev-vdW-DF2": "Converged in the same way in the same cell, with a cutoff of 510 eV. Its points began at r²SCAN+rVV10's, and it had no search of its own for other sites or paths.", "PBEsol": "Converged in the same way in the same cell, with a cutoff of 510 eV. Its points began at r²SCAN+rVV10's, and it had no search of its own for other sites or paths.", "HSE06+D3(BJ)": "Single points on r²SCAN+rVV10's structures, at 510 eV, with the search for lower electronic states. D3 has its published weights, under which its coefficients can jump along a path, so the barriers are HSE06's without it. Only each route's highest saddle was repeated.", "search": "The learned potential PET-MAD-S v1.6.0 and then PET-OMat-S v1.0.0, corrected to this case's 43 r²SCAN+rVV10 points, proposed the structures. From 8 unlike places it found 0 sites and traced 0 paths between sites. Exchange with the surface's atoms isn't covered. Every energy here is DFT's, but which sites a saddle joins, and the stability of each point in other directions, rest on that corrected potential. Routes that stop at a minimum beneath the surface weren't sought.", "left_out": "The energies have no zero-point or thermal part, and no spin–orbit coupling. The cell is neutral, and the surface has no defects but those named."}, "known_errors": ["Against 87 measured barriers on flat faces, mostly of metals, r²SCAN+rVV10's median error is 26% (0.08 eV), more often too high than too low, which misses our mark of 20%. Between cases that share an adatom or a substrate and differ by over 0.1 eV, it has the right order in 169 of 186 pairs, with a mean error of 47% of the mean difference. The measurements have errors too, and those of different laboratories sometimes differ severalfold. Only 9 of them aren't on metals (Ge(001), Si(001), TiO2(110), graphene), and there the median error is 31% (0.09 eV), or 26% in PBEsol.", "Against 26 measured adsorption energies of metal atoms, nearly all on metals, r²SCAN+rVV10's median error is 26% (0.53 eV; always guessing the measured median gives 15%), and it binds too strongly in 21. That misses our mark of 10%.", "A harder search from other starts, begun on another potential, was made for 19 random cases of this sort (4 slower ones, on the less symmetric faces above all, had not ended, and may do worse). It changed 1 of 18 barriers by over 0.03 eV (+0.12 eV), and 3 more had a value in only one of the searches. Rearranged structures are only met by chance, and it met one over 0.1 eV below the usual search's lowest in 4 of those cases. In one its lowest site was 0.1 eV (3%) lower.", "Thicker or wider slabs of this sort weren't tried with an adatom."], "meanings": "An adsorption energy is from the clean slab and the free atom, and is negative where the atom binds. A barrier for hopping is the highest saddle on the lowest route that was found from the adatom's lowest site to a copy of it, less that site's energy. A structure counts as rearranged, and not as a site, if an atom of the slab has left its place, or if the adatom lies over 2 Å below where it would touch the slab from above (by covalent radii). Hydrogen isn't counted in that height, and at a site the hydrogens may have turned, and one may have left its atom, by up to 4.2 Å.", "energies_eV": {"adsorption energy in the rearranged structure": {"r²SCAN+rVV10": -4.703, "rev-vdW-DF2": -5.282, "PBEsol": -6.1, "HSE06+D3(BJ)": -4.612}}, "not_found": ["r²SCAN+rVV10 has no barrier for hopping in the easiest direction, as the starts that were followed sank or reacted on the learned potential. That is no proof that DFT has no site on the surface."], "agreement_between_methods": ["They agree on the sign of each energy that more than one of them gives."], "sites_and_saddles_in_r²SCAN+rVV10": {"rearranged structure": {"nearest_neighbours_A": "3 H at 1.70, 3 Si at 2.41, 3 Si at 2.76", "height_over_the_clean_slab's_outermost_atom_A": -0.64, "most_displaced_atom_of_the_slab": "H, by 3.39 Å, with its neighbours 1 W at 1.70 Å", "adatom's_Bader_charge_e": 0.87, "adatom's_Hirshfeld_moment_muB": 0.0, "highest_filled_and_lowest_empty_level_at_the_sampled_k_points_from_the_vacuum_eV": {"r²SCAN+rVV10": [-5.42, -4.27], "HSE06+D3(BJ)": [-5.64, -4.07]}, "atoms_around_the_adatom_A": "W 0.00 0.00 0.00; H 0.00 1.11 1.29; H 0.96 -0.55 1.29; H -0.96 -0.55 1.29; Si 0.00 -2.27 -0.80; Si 1.97 1.14 -0.80; Si -1.97 1.14 -0.80; Si 0.00 2.19 -1.68; Si 1.90 -1.10 -1.68; Si -1.90 -1.10 -1.68"}}, "clean_surface": {"band_edges_on_a_Γ_centred_3x3_mesh_from_the_vacuum_eV": {"r²SCAN+rVV10": [-4.92, -3.63], "HSE06+D3(BJ)": [-5.15, -3.44]}, "the_same_at_the_k_points_of_the_adatom's_runs,_which_can_miss_the_edges": {"r²SCAN+rVV10": [-4.92, -3.63], "HSE06+D3(BJ)": [-5.15, -3.44]}}, "free_atom": {"moment_muB": {"r²SCAN+rVV10": 6.0, "rev-vdW-DF2": 6.0, "PBEsol": 6.0, "HSE06+D3(BJ)": 6.0}, "note": "Each is that method's lowest state, while the real atom has 4 unpaired electrons (by ASE's table)."}, "run_times": ["r²SCAN+rVV10 relaxation of a clean slab (72 atoms): 49 s on 16 vCPUs (AMD EPYC).", "search for sites and paths on the learned potential PET-MAD-S v1.6.0 (73 atoms): 675 s on 8 vCPUs (AMD EPYC).", "r²SCAN+rVV10 single points that steer the search in the DFT code, 21 runs (73 atoms): 37 to 574 s each on 16 vCPUs (AMD EPYC, AMD EPYC 9755, AMD EPYC 9R45, Intel Xeon, Intel Xeon Platinum 8259CL).", "search for sites and paths on the learned potential PET-OMat-S v1.0.0, corrected to the DFT points so far, 3 runs (73 atoms): 65 to 2,077 s each on 8 vCPUs (AMD EPYC, Intel Xeon).", "r²SCAN+rVV10 points that settle a minimum, and its search for lower states, in the DFT code (73 atoms): 127 s on 16 vCPUs (AMD EPYC).", "r²SCAN+rVV10 single point of a clean slab, with the search for lower states, in the DFT code (72 atoms): 60 s on 16 vCPUs (AMD EPYC).", "r²SCAN+rVV10 states of a free atom in the DFT code (1 atoms): 32 s on 8 vCPUs (AMD EPYC).", "r²SCAN+rVV10 single point of a clean slab, for its band edges, in the DFT code (72 atoms): 6 s on one H200.", "rev-vdW-DF2 relaxation of a clean slab, 2 runs (72 atoms): 23 to 64 s each on 16 vCPUs (AMD EPYC).", "rev-vdW-DF2 single point of a clean slab, with the search for lower states, in the DFT code (72 atoms): 39 s on 16 vCPUs (AMD EPYC).", "rev-vdW-DF2 states of a free atom in the DFT code (1 atoms): 27 s on 8 vCPUs (AMD EPYC).", "rev-vdW-DF2 points that settle a minimum, and its search for lower states, in the DFT code (73 atoms): 66 s on 16 vCPUs (AMD EPYC).", "PBEsol relaxation of a clean slab, 2 runs (72 atoms): 12 to 44 s each on 16 vCPUs (AMD EPYC).", "PBEsol single point of a clean slab, with the search for lower states, in the DFT code (72 atoms): 54 s on 16 vCPUs (AMD EPYC).", "PBEsol states of a free atom in the DFT code (1 atoms): 14 s on 8 vCPUs (AMD EPYC).", "PBEsol points that settle a minimum, and its search for lower states, in the DFT code (73 atoms): 149 s on 16 vCPUs (Intel Xeon).", "HSE06+D3(BJ) single point of a clean slab, with the search for lower states, in the DFT code (72 atoms): 23 s on one H100.", "HSE06+D3(BJ) states of a free atom in the DFT code (1 atoms): 36 s on 8 vCPUs (AMD EPYC).", "HSE06+D3(BJ) single point of a clean slab, for its band edges, in the DFT code (72 atoms): 10 s on one H100.", "HSE06+D3(BJ) single points, with the search for lower states, in the DFT code (73 atoms): 308 s on 32 vCPUs (Intel Xeon)."]}